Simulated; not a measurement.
{"formula": "K2PrI5", "space_group": "Pnma", "property": "refractive index and optical absorption", "method": {"name": "r²SCAN+rVV10 by independent particles, moved to HSE06's gap, without excitons, local fields, phonons or spin–orbit coupling", "program": "our DFT code", "known_error": "We have no test with 4f electrons held in the core, and in our tests on 54 other crystals with direct gaps over 1.2 eV, it missed the refractive index measured below the gap by 3% on average."}, "notes": ["If p, d or f levels of I form a band edge, spin–orbit coupling mixes them, which can brighten a weak or forbidden transition, though not one that parity forbids. The 4f electrons of Pr are held in the core, so every transition from or to them is missing, and the real crystal can absorb light below these onsets.", "The onsets share the error of HSE06's gap. In our tests on six semiconductors with 4f electrons in the core, HSE06's gap was narrower than the measured one, mostly an edge of absorption, by 0.35 eV on average and by up to 0.6.", "The remaining notes are on the crystal's structure and ground state.", "Pr is calculated as trivalent, with its 4f electrons held in the core, so their moment and levels are left out. Its PAW file is pslibrary's, regenerated with an added f projector that was set by agreement with VASP.", "The gap in r²SCAN+rVV10 is usually too narrow, but the 4f levels that are left out, above all Pr's and Tb's, can really lie inside a wide gap, and make the real one narrower still.", "With spin–orbit coupling a gap in r²SCAN+rVV10 is usually too narrow, so it needn't be nearer the real one than the gap without.", "The ground state's values with spin–orbit coupling are our DFT code's without it, plus the changes that VASP finds in r²SCAN, since our DFT code can't add it with our PAW files that hold 4f electrons in the core."], "caution": "Some of these results are doubtful; see the notes after them.", "values": {"refractive_index_at_long_wavelengths": 2.02, "electronic_permittivity": 4.08, "refractive_index_at_589_nm": 2.1, "refractive_index_at_589_nm_by_polarisation": {"along a": 2.08, "along b": 2.11, "along c": 2.1}, "birefringence_at_long_wavelengths": 0.028, "birefringence_at_589_nm": 0.034, "abbe_number": 18, "onset_of_direct_absorption_at_1_per_μm_eV": 3.99, "onset_above_band_gap_eV": 0.12, "onset_of_direct_absorption_at_10_per_μm_eV": 4.09, "direct_absorption_at_589_nm_per_μm": 0, "efficiency_of_an_ideal_solar_cell_0.5_μm_thick_by_direct_absorption_percent": 0.0}, "structure": {"cell": {"a": 14.179, "b": 9.82, "c": 9.051}, "sites": [["K", "8d", 0.1727, 0.0048, 0.0622], ["Pr", "4c", 0.0067, 0.25, 0.5834], ["I", "4c", 0.0048, 0.25, 0.941], ["I", "4c", 0.1863, 0.25, 0.3701], ["I", "4c", 0.2876, 0.25, 0.8373], ["I", "8d", 0.0776, 0.5471, 0.6736]], "relaxed_in": "r²SCAN+rVV10", "starting_structure": "a calculated one from the Materials Project"}, "ground_state": {"method": "r²SCAN+rVV10", "program": "our DFT code", "energy_above_hull_meV_per_atom": 0, "magnetic_order_without_4f_moments": "none"}, "notes_on_the_results": {"notes": ["Every transition is moved up by 0.58 eV, which makes the least direct gap 3.96 eV, as in HSE06. The band gap in HSE06 is 3.87 eV, and without phonons nothing is absorbed between the two.", "The transition across r²SCAN+rVV10's least direct gap, at Γ, is weak: its Kane energy 2|p|²/m is 0.15 eV, as a mean over polarisations (0.00 along a, 0.00 along b and 0.45 along c). That is summed over the 2 transitions within about 0.03 eV of the lowest. The first transition at that point whose mean Kane energy is 1 eV or more lies 1.01 eV higher.", "The polarisations' onsets lie close together: their spread, from where one reaches 1 per μm to where all do, is 0.04 eV.", "Up to 11 eV, the mean ε₂, smoothed by 0.1 eV, has peaks of 5.6 at 5.8 eV and 5.7 at 7.5 eV.", "Spin–orbit coupling, which is left out, narrows the least direct gap by an estimated 0.31 eV, and may move the onsets by as much.", "The remaining notes are on the crystal's structure and ground state.", "The ground state's band edges weren't searched for again with spin–orbit coupling, so its gap with that may be too wide."]}, "run_times": {"this_property": ["Our DFT code, HSE06 single point with band energies (32 atoms, 4 k-points, bands at 6 k-points): 9.2 min on 32 vCPUs (AMD EPYC).", "Our DFT code, r²SCAN+rVV10 single point with independent-particle optics (32 atoms, 18 k-points, 457 bands, k·p interpolation between the k-points): 80 s on 16 vCPUs (AMD EPYC).", "Our DFT code, r²SCAN+rVV10 single point with independent-particle optics (32 atoms, 18 k-points, 1 k-point for the optics, 101 empty bands): 65 s on 16 vCPUs (AMD EPYC).", "Together these used 5.6 vCPU-hours."]}}